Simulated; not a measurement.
{"formula": "Ta3VMn4", "space_group": "P4/mmm", "property": "Bader charges", "method": {"name": "r²SCAN, with Bader's analysis of the density", "program": "our DFT code", "known_error": "In our tests on over 100 crystals, our DFT code's and VASP's mean charges of an element differed by 0.01 e in the median, and by about 0.3 e at most, in perchlorates, where our DFT code's match a calculation with all the electrons."}, "notes": ["Sites are numbered by element in the order of the structure's list, and are given only where an element's atoms differ by 0.05 e or more.", "A Bader charge is not an oxidation state: in a salt it's usually smaller, and in an alloy it also counts how the atoms share the space.", "Our own script averages the atoms' charges, and gives any maximum of the density on a bond between two like atoms of a non-metal or metalloid to those atoms.", "Electrons between the atoms, as in an electride, count as an atom's unless the density has a maximum there.", "The values leave out spin–orbit coupling.", "The remaining notes are on the crystal's structure and ground state.", "r²SCAN can give a metal moments that are too large, or that the real one lacks, and can choose the wrong order."], "structure": {"cell": {"a": 3.043, "c": 12.176}, "sites": [["Ta", "1a", 0, 0, 0], ["Ta", "2g", 0, 0, 0.249], ["V", "1b", 0, 0, 0.5], ["Mn", "2h", 0.5, 0.5, 0.1257], ["Mn", "2h", 0.5, 0.5, 0.3821]], "relaxed_in": "r²SCAN", "starting_structure": "a calculated one from the Alexandria database"}, "values": {"mean_charges_e": {"Ta": 0.64, "V": 0.65, "Mn": -0.64}, "charges_of_unlike_sites_e": {"Ta1": 0.74, "Ta2": 0.59, "Mn1": -0.74, "Mn2": -0.54}, "mean_basin_volumes_Å3": {"Ta": 15.0, "V": 11.5, "Mn": 14.1}}, "ground_state": {"method": "r²SCAN", "program": "our DFT code", "energy_above_hull_meV_per_atom": 53, "magnetic_order": "ferrimagnetic"}, "run_times": {"this_property": ["Our DFT code, r²SCAN single point with Bader charges (8 atoms, 768 k-points, spin-polarised): 2.7 min on 4 vCPUs (Intel Xeon)."]}}